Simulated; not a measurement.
{"material": "amorphous Ge₁₈Te₇₂Se₁₀", "nominal_atomic_percent": {"Ge": 18.0, "Se": 10.0, "Te": 72.0}, "how_its_cells_were_made": "A learned potential (a NEP) cooled 6 melts of about 100 atoms (starting temperature 1200 K) at 0.7 K/ps, under 0.3 GPa, and another, PET-MAD, annealed them. VASP, in r²SCAN+rVV10 without spin, then relaxed each glass's atoms and volume at 0 K. The melts were cooled under a load, which was chosen to bring six trial glasses near their measured densities. So fast a quench leaves more disorder than a real glass has, and the composition may really crystallise or unmix.", "cell": "Number 4 of 5. One cell's values scatter about the glass's.", "atoms_in_the_cell": {"Ge": 18, "Se": 10, "Te": 72}, "structure": {"method": "A learned potential's quench, last relaxed in r²SCAN+rVV10 by our DFT code.", "cubic_cell_side_angstrom": 15.15, "positions_angstrom": {"Ge": [[3.67, 13.67, 0.28], [9.92, 0.89, 14.5], [10.14, 8.01, 12.42], [9.92, 8.59, 0.63], [10.45, 4.7, 6.5], [12.05, 5.74, 2.69], [8.63, 9.31, 3.79], [6.0, 2.04, 6.38], [14.87, 1.17, 6.69], [10.84, 12.37, 9.31], [13.19, 10.56, 14.53], [11.63, 6.22, 9.91], [7.63, 5.23, 13.32], [10.45, 14.33, 11.86], [13.57, 13.29, 5.85], [0.28, 12.57, 13.43], [8.57, 3.66, 9.36], [13.53, 9.64, 2.95]], "Se": [[14.62, 10.46, 12.6], [13.18, 15.0, 7.65], [11.94, 6.28, 7.57], [11.98, 11.29, 3.58], [8.77, 10.45, 1.74], [9.36, 13.77, 13.92], [11.1, 1.4, 12.45], [12.12, 12.73, 11.3], [10.28, 2.81, 7.97], [13.56, 8.65, 0.77]], "Te": [[8.17, 9.46, 7.54], [11.34, 14.85, 4.88], [9.61, 4.46, 15.02], [2.12, 8.4, 2.87], [12.7, 4.61, 11.69], [2.67, 3.15, 8.46], [14.32, 4.44, 1.7], [5.74, 13.68, 11.9], [6.48, 9.52, 10.99], [4.52, 4.9, 3.82], [0.41, 14.57, 11.77], [4.53, 7.81, 7.85], [14.71, 0.8, 4.1], [5.82, 11.25, 8.81], [5.29, 5.48, 14.92], [3.8, 6.4, 10.4], [7.87, 7.91, 13.93], [1.4, 4.99, 14.25], [0.51, 6.76, 5.26], [2.49, 14.66, 2.38], [1.27, 12.72, 6.93], [8.77, 14.52, 5.96], [2.83, 10.04, 7.24], [3.77, 12.57, 10.32], [9.22, 14.53, 9.57], [12.72, 11.3, 7.65], [10.67, 10.35, 13.79], [3.64, 4.35, 12.64], [7.02, 15.15, 2.04], [10.17, 10.51, 5.54], [9.73, 9.99, 9.8], [3.27, 5.87, 6.42], [2.53, 11.61, 14.31], [4.9, 3.3, 1.36], [5.85, 13.36, 5.12], [9.02, 6.1, 10.38], [6.03, 12.73, 0.94], [11.65, 1.41, 1.23], [3.97, 8.62, 12.04], [3.77, 0.47, 13.68], [0.44, 8.64, 7.32], [13.69, 13.04, 0.14], [3.83, 2.42, 4.97], [15.01, 11.83, 9.18], [2.03, 0.4, 7.71], [5.35, 1.53, 10.29], [6.39, 4.16, 7.97], [3.32, 12.67, 4.17], [5.79, 7.69, 2.33], [5.66, 14.94, 7.68], [8.09, 5.63, 5.76], [1.61, 2.81, 10.92], [7.91, 1.82, 11.19], [12.99, 7.61, 4.51], [6.17, 9.34, 4.6], [11.23, 14.02, 2.25], [12.88, 8.47, 10.42], [0.3, 7.31, 10.54], [6.45, 11.32, 13.34], [0.76, 3.32, 3.64], [14.63, 0.99, 13.78], [0.94, 7.54, 13.25], [11.83, 3.79, 4.51], [0.7, 10.63, 3.51], [4.03, 9.31, 0.97], [11.61, 6.22, 13.94], [1.84, 1.8, 0.07], [7.61, 1.97, 0.06], [14.37, 3.67, 7.31], [9.23, 6.78, 3.34], [13.95, 2.67, 9.79], [8.09, 1.81, 4.82]]}}, "density": {"method": "The volume that VASP's r²SCAN+rVV10 gave after the learned potential's quench.", "known_error": "It was about 4% under the measured density in 32 chalcogenide glasses and films.", "g_per_cm3": 5.39}, "thermal_conductivity": {"method": "Calculated by the harmonic theory of Allen and Feldman, in r²SCAN+rVV10 without spin, by our plane-wave PAW DFT code. That relaxed the cell's atoms again at its volume, to 0.003 eV/Å, and found its force constants by perturbation theory, at 300 eV and Γ. They were interpolated to 4×4×4 wavevectors, with the long-ranged forces of the Born charges. A mode's diffusivity sums its couplings to the others by the heat flux, and we gave that sum's delta function a Gaussian's standard deviation of 0.28 meV, which is four spacings of the lower half of the modes. The modes have Bose–Einstein statistics, and the structure is frozen at every temperature. Anharmonicity, the long free paths of sound waves, any electrons' heat and a film's interfaces are left out.", "known_error": "It usually reads low, and it failed its check on changes. For about 35 chalcogenide glasses and films at room temperature, it gave a median of about 0.75 of the measured value, and 0.6 to 1.15 for eight in ten. Most bulk selenides read about 0.7, as did Ge₂Sb₂Te₅, the best-measured film, while one laboratory's films and two Te-rich glasses mostly read high. It followed the changes among bulk Ge–Ga–Se glasses, but among like tellurides it did worse than assuming none. Other temperatures are unchecked, and many such glasses soften or crystallise below 600 K.", "at_300_k_w_per_m_k": 0.141, "along_x_y_and_z_at_300_k_w_per_m_k": [0.139, 0.142, 0.142], "by_temperature_w_per_m_k": {"100 K": 0.133, "150 K": 0.138, "200 K": 0.14, "250 K": 0.141, "300 K": 0.141, "400 K": 0.142, "500 K": 0.142, "600 K": 0.142}}, "dielectric_response": {"method": "Perturbation theory in r²SCAN+rVV10 by our DFT code, on one shifted k-point, with the ions' part from the harmonic modes at Γ. One soft mode can dominate that part in a cell.", "known_error": "These weren't checked against measurements, and defect levels in a quenched cell's gap can inflate them. In 99 chalcogenide cells the electronic constant was a median 6% above that of a method in VASP, and the static one 9%. In this cell, the program warned that the k-points may be too few for this response.", "electronic_dielectric_constant": 19.3, "static_dielectric_constant": 40.1, "mean_born_charges_e": {"Ge": 2.41, "Se": -2.14, "Te": -0.3}}, "notes_on_the_results": {"remarks": ["One melt gave no relaxation. The relaxation stalled."]}, "run_times": ["r²SCAN+rVV10 relaxation, perturbation theory with a field and Allen–Feldman sums in our DFT code (100 atoms): 3,455 s on 16 vCPUs (AMD EPYC)."]}